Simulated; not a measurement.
{"formula": "CdAl2SeS3", "space_group": "P1", "property": "effective masses", "method": {"name": "r²SCAN without spin–orbit coupling or phonons, as the bare bands' conductivity masses, averaged over each edge's carriers at 300 K", "program": "The DFT code and BoltzTraP2 26.3.1", "known_error": "In our tests against HSE06 with spin–orbit coupling, r²SCAN's mean masses were 8% off for the electrons of 12 semiconductors and 13% off for the holes of nine, which were mostly too light."}, "notes": ["A carrier's mass is the harmonic mean over directions.", "The distance to the next band is the least at one k-point, among the states within 0.1 eV of the edge.", "Coordinates of k are in the reciprocal axes of the conventional cell.", "The remaining notes are on the crystal's structure and ground state.", "The gap in r²SCAN is typically 20 to 30% too narrow, by our tests."], "structure": {"cell": {"a": 5.623, "b": 5.688, "c": 6.467, "alpha": 115, "beta": 115.12, "gamma": 90.73}, "sites": [["Cd", "1a", 0, 0, 0], ["Al", "1a", 0.5072, 0.4924, 1.0004], ["Al", "1a", 0.7615, 0.2574, 0.5093], ["Se", "1a", 0.4109, 0.8642, 0.285], ["S", "1a", 0.1349, 0.1506, 0.7373], ["S", "1a", 0.6126, 0.5847, 0.7377], ["S", "1a", 0.8573, 0.3916, 0.2651]], "relaxed_in": "r²SCAN", "starting_structure": "a calculated one from the Open Quantum Materials Database"}, "values": {"electron_mass_mₑ": 0.28, "electron_masses_by_direction_mₑ": {"at 4° from the normal to the ab plane": 0.36, "across that direction": 0.25}, "electron_density_of_states_mass_mₑ": 0.28, "effective_density_of_conduction_states_at_300_K_per_cm3": 3.6e+18, "conduction_bottom_at": "Γ", "distance_to_the_next_conduction_band_eV": 0.63, "hole_mass_mₑ": 2.3, "hole_masses_by_direction_mₑ": {"at 17° from c": 1.3, "at 17° from [1−10]": 3.2, "at 11° from [111]": 4.4}, "hole_density_of_states_mass_mₑ": 4.1, "effective_density_of_valence_states_at_300_K_per_cm3": 2.1e+20, "valence_top_at": "zone-boundary point k = (0.5, −0.5, 0)", "distance_to_the_next_valence_band_eV": 0.15}, "ground_state": {"method": "r²SCAN", "program": "dft", "energy_above_hull_meV_per_atom": 3, "magnetic_order": "none"}, "run_times": {"this_property": ["r²SCAN single point with band energies, 5 runs (7 atoms, 4×4×4 k-mesh): from 6 s (bands at 197 k-points) to 19 s (bands at 320 k-points) on 16 vCPUs (Intel Xeon), summing to 57 s.", "BoltzTraP2, band interpolation and Boltzmann transport (7 atoms, 4 bands, 726 irreducible k-points): 15 s on 4 vCPUs (AMD EPYC).", "Together these used 16 vCPU-minutes."]}}